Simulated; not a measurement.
{"formula": "NbFe6Ge6", "space_group": "P6/mmm", "property": "vacancy", "of": {"defect": "Ge vacancy", "site": ["Ge", "2d", "1/3", "2/3", 0.5], "charge": 0}, "method": {"name": "r²SCAN supercell, relaxed in a fixed cell", "program": "dft", "known_error": "In 25 pure metals the vacancy's energy was 0.3 eV from the measured one on average and up to 1.1 eV off; no alloy or metallic compound was checked, and of magnetic compounds only two oxides, whose O vacancies were 0.3 and 0.9 eV too high."}, "notes": ["It is in an antiferromagnetic supercell of 52 atoms that repeats every 9.5 Å.", "An element's sites are numbered in the order in which the structure lists them.", "The remaining notes are on the crystal's structure and ground state.", "r²SCAN puts the magnetic metals Cr, Fe and Co too low in energy beside many of their compounds, so one that has been made can seem unstable, most of all where that element is among its competing phases.", "r²SCAN can give a metal moments that are too large, or that the real one lacks, and can choose the wrong order."], "caution": "Some of these results are doubtful; see the notes after them.", "structure": {"cell": {"a": 5.017, "c": 8.115}, "sites": [["Nb", "1a", 0, 0, 0], ["Fe", "6i", 0.5, 0, 0.2497], ["Ge", "2c", "1/3", "2/3", 0], ["Ge", "2d", "1/3", "2/3", 0.5], ["Ge", "2e", 0, 0, 0.333]], "relaxed_in": "r²SCAN", "starting_structure": "a calculated one from the Materials Project"}, "values": {"formation_energy_with_its_atom_put_in_its_element_eV": 0.98, "the_same_with_no_atom_moved_eV": 1.31, "element_as": "Ge (space group Fd-3m)", "change_of_net_moment_muB": 0.0}, "ground_state": {"method": "r²SCAN", "program": "dft", "energy_above_hull_meV_per_atom": 11, "magnetic_order": "antiferromagnetic"}, "notes_on_the_results": {"notes": ["Of the sites that DFT relaxed, the cheapest is Ge2.", "Relaxing moves the nearest atoms: 6 Fe by 0.02 Å outwards; 3 Ge by 0.19 Å inwards.", "A learned potential (PET-OMat) gave DFT its first guesses, and found no other low minimum by pushing the atoms around this vacancy. The potential also relaxed nearby atoms of other elements into the empty site. Only its lowest result was a further starting structure for DFT, with one Fe moved in from 4.3 Å away, though the nearest Fe lies at 2.5 Å. That gave no clearly lower form. Also relaxed: Ge1 from a starting structure with another element's atom in the empty site, 0.07 eV higher (its largest move is Fe's 4.26 Å and its shortest new contact is Fe–Fe at 2.45 Å); Ge1 from its first guess, 0.27 eV higher (its largest move is Ge's 0.22 Å); Ge3, 0.54 eV higher (its largest move is Ge's 0.19 Å). Part of that comparison is only on the relaxation's coarser k-points.", "The crystal lies above a mixture that has elemental Ge, so Ge's chemical potential in it may be above the element's, which would raise the energy by as much."]}, "run_times": {"this_property": ["The learned potential PET-OMat, relaxations of a supercell with a vacancy (51 atoms, 3 defect positions): 43 s on 16 vCPUs (AMD EPYC).", "r²SCAN relaxation in a fixed cell, 4 runs (3×3×3 k-mesh, spin-polarised): from 59 s (51 atoms, 4 steps) to 67 s (51 atoms, 5 steps) on 16 vCPUs (AMD EPYC), summing to 4.2 min.", "r²SCAN single point, 2 runs (13 atoms, spin-polarised): 49 s (108 k-points) and 3.4 min (864 k-points) on 4 vCPUs (Intel Xeon).", "r²SCAN single point, 4 runs (51 atoms, spin-polarised): from 39 s (3×3×3 k-mesh) to 9.3 min (6×6×6 k-mesh) on 16 vCPUs, summing to 13 min.", "r²SCAN relaxation in a fixed cell, 2 runs (51 atoms, 3×3×3 k-mesh, spin-polarised, 5 steps): 2.7 to 7.5 min each on 16 vCPUs (Intel Xeon).", "r²SCAN single point, 2 runs (51 atoms, spin-polarised): 3.0 min (3×3×3 k-mesh) and 19 min (6×6×6 k-mesh) on 16 vCPUs (Intel Xeon).", "Together these used 14 vCPU-hours.", "Its runs, timed or not, include those on the perfect crystal, but not any shared ones behind its element's energy.", "Besides those, the learned potential PET-OMat, relaxations with an atom of another element moved into the empty site: 6 min on 16 vCPUs (AMD EPYC), for 64 vacancies at once."]}}